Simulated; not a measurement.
{"film": "amorphous In–Ga oxide (In:Ga = 3:1)", "defect": "an oxygen vacancy", "method": "Plane-wave PAW DFT in VASP 6.6.1, with the potentials In_d, Ga_d_GW, Zn, O and H, at 450 eV, in a periodic amorphous cell of about 72 metal atoms, made self-consistent at the one k-point (¼, ¼, ¼). Each run begins with a rough one in PBEsol, which in a charged cell gives a BRMIX warning, as it starts from neutral atoms. Every run is a single point at a structure that r²SCAN relaxed in our DFT code, in a cell that a learned potential had quenched. A defect's structure is a minimum from a search about one site. It needn't be the lowest there, nor its charge the stable one. The cell has one defect for about 100 O, and a uniform background cancels any charge. Its O are matched to the perfect film's by the least movement, which also names any vacant site, and a distance from the defect is from the nearest of that site and its H. The O K edge is the absorption of X-rays by one O's 1s electron, in the dipole approximation, as the mean of three polarisations. The cell is made self-consistent, without spin, with a whole 1s electron or half of one taken from that O and from the cell, in the meta-GGA r²SCAN or LAK. With that density held, the empty levels are found at four special k-points. A line's energy is its level, plus the cost in total energy of the whole hole in the same functional, plus one constant for each method, which puts crystalline ZnO's highest peak at 537.6 eV, the median of seven published spectra, which span 1.1 eV. Lines are Gaussians, 1 eV wide at half height, and there are no vibrations or excitations of a second electron. Everything is for 528 to 548 eV. The edge is where the cross-section first reaches 0.25 Mb, the mean energy is weighted by it, and a peak is a maximum that stands out by 3% of the highest. An initial-state shift is the depth of r²SCAN's 1s level with no hole, less the mean in the perfect cell. For that, the levels of the half of the atoms that lie furthest from the defect are aligned with the perfect cell's. The O is the hydroxyl's, or at a vacancy the one within 4 Å whose level the vacancy changes most, up or down. It's compared with the O at the same site of the perfect film. A film's spectrum would be the mean over all its O. The initial-state shifts aren't corrected for the charged defect's periodic images or background. In, Ga and Zn count as bonded to O within 2.65, 2.35 and 2.5 Å, and to H within 2.45, 2.2 and 2.25, and H to O within 1.3.", "film's_making": "The film is modelled by 8 cubic, periodic and stoichiometric cells of 180 atoms, with no surface and no hydrogen of their own. A learned potential cooled each from a melt, at 10 K/ps from 1,900 to 700 K, at no pressure. r²SCAN relaxed the cells to zero pressure, though a cube keeps a shear stress of about 1 GPa, and aged them: it put a vacancy (neutral, and +2) or a proton at each O, or a hydride beside each metal atom, relaxed, undid that and relaxed again, and kept any form that was over 0.04 eV lower with no O–O or metal–metal bond. A wider search can still find lower ones. A sputtered or ALD film isn't made so, and its structure may differ.", "known_errors": "At three sites in r²SCAN with a whole hole, a 3×3×3 mesh in place of the four k-points changed the cross-section by 1% on average, and moved the edge and peaks by at most 0.1 eV, though a faint peak can come or go. No larger cell was tried, and no second code has repeated a spectrum.", "lab_check": "Six measured peaks of crystalline β-Ga₂O₃, In₂O₃ and Mg(OH)₂ were compared with our nearest ones. On the scale that we had fixed beforehand, from the highest peaks of ZnO and MgO, r²SCAN's with a whole hole were 1.0 eV off on average, or 30% of the peaks' spacing, which misses our bar of 15%. That matched different peaks of MgO, so after seeing the spectra we set the scale here on ZnO alone. On it the miss is 0.5 eV (15%) with a whole hole in either functional, which is no fresh test. Half a hole does as well on the oxides, but gives no separate first peak in the hydroxide. The heights weren't checked, and we found no measured spectrum of a film like these or of a defect.", "series": "O K edges: oxygen vacancies in amorphous In–Ga oxide (In:Ga = 3:1)", "cell": {"name": "cell 3, site 142, from a later search", "atoms_with_no_defect": "In54 Ga18 O108", "side_Å": 13.35, "film's_density_g/cm³": 6.51}, "charge": "+2", "metals_about_the_vacant_site_in_the_perfect_film": "In2Ga", "atoms_within_4_Å_of_the_defect_or_described_below,_by_their_numbers_in_this_cell,_xyz_in_Å": "the vacant site: 0.00 0.00 0.00; O 169: 0.85 0.89 -1.29; Ga 56: 0.47 -0.68 -2.10; O 113: 0.75 1.34 1.76; In 46: 0.89 -0.74 2.16; In 43: -0.41 2.49 0.19; Ga 70: -2.39 -0.08 -0.91; O 168: -1.32 -1.11 -1.98; O 92: -2.13 1.64 -0.49; O 142: 2.59 -0.67 1.03; O 139: 1.56 -1.98 -1.39; In 48: 2.55 1.40 0.46; O 150: -2.74 -1.20 0.50; O 79: -0.99 -0.64 3.09; O 167: 0.27 -2.95 1.86; O 157: 1.47 3.18 -0.41; Ga 68: 2.83 -2.13 -0.06; In 11: -2.04 -2.35 2.23; In 38: -1.51 1.39 3.31; In 18: 2.08 2.35 -2.35; O 107: -1.34 3.09 2.04", "O": "atom 113", "is": "the most changed O within 4 Å", "neighbours_(and_how_many_O_each_metal_has)": "In at 2.12 Å (5 O), In at 2.22 Å (6 O), In at 2.26 Å (6 O), In at 2.26 Å (6 O)", "from_the_defect_Å": 2.33, "in_the_perfect_film": "In at 2.11 Å (6 O), In at 2.12 Å (6 O), In at 2.14 Å (6 O), In at 2.34 Å (6 O)", "moved_from_there_Å": 0.38, "initial-state_shift_in_r²SCAN_eV": 0.69, "of_which_the_change_from_the_perfect_film_eV": 0.93, "absorption_in_the_perfect_film": {"cross-section_in_Mb_at_every_0.5_eV_from_528_eV": {"r²SCAN, whole hole": "0.00 0.00 0.00 0.00 0.00 0.02 0.06 0.17 0.35 0.60 0.85 0.98 0.83 0.59 0.53 0.55 0.60 0.67 0.73 0.73 0.70 0.72 0.80 0.88 0.93 0.84 0.67 0.55 0.44 0.36 0.32 0.29 0.25 0.23 0.22 0.21 0.23 0.24 0.27 0.30 0.35", "r²SCAN, half a hole": "0.00 0.00 0.00 0.01 0.02 0.05 0.12 0.22 0.38 0.60 0.88 1.03 0.84 0.62 0.55 0.59 0.66 0.76 0.81 0.78 0.75 0.83 0.95 1.06 1.13 1.08 0.95 0.76 0.61 0.51 0.44 0.36 0.31 0.28 0.25 0.26 0.26 0.27 0.30 0.35 0.39", "LAK, whole hole": "0.00 0.00 0.00 0.00 0.01 0.02 0.07 0.18 0.35 0.58 0.81 0.95 0.82 0.61 0.54 0.54 0.57 0.64 0.69 0.68 0.67 0.69 0.76 0.83 0.86 0.80 0.67 0.56 0.44 0.37 0.33 0.29 0.25 0.23 0.22 0.21 0.22 0.23 0.26 0.30 0.35"}, "peaks_in_eV_(and_Mb)": {"r²SCAN, whole hole": "533.5 (0.98), 537.1 (0.74), 539.9 (0.93)", "r²SCAN, half a hole": "533.4 (1.03), 537.0 (0.81), 540.0 (1.13)", "LAK, whole hole": "533.5 (0.95), 540.0 (0.86)"}, "edge_eV": {"r²SCAN, whole hole": 531.74, "r²SCAN, half a hole": 531.6, "LAK, whole hole": 531.74}, "mean_energy_eV": {"r²SCAN, whole hole": 538.37, "r²SCAN, half a hole": 538.6, "LAK, whole hole": 538.39}}, "absorption_with_the_defect": {"cross-section_in_Mb_at_every_0.5_eV_from_528_eV": {"r²SCAN, whole hole": "0.00 0.00 0.00 0.00 0.00 0.02 0.07 0.18 0.36 0.63 0.94 1.15 1.19 0.98 0.71 0.57 0.53 0.49 0.52 0.64 0.72 0.75 0.77 0.75 0.74 0.68 0.52 0.38 0.35 0.34 0.30 0.27 0.26 0.24 0.22 0.22 0.26 0.30 0.33 0.34 0.35", "r²SCAN, half a hole": "0.00 0.00 0.00 0.00 0.01 0.04 0.12 0.25 0.41 0.63 0.88 1.17 1.30 1.06 0.81 0.74 0.64 0.60 0.69 0.77 0.82 0.89 0.93 0.95 0.99 0.89 0.66 0.52 0.49 0.44 0.38 0.34 0.29 0.25 0.25 0.28 0.31 0.33 0.35 0.37 0.39", "LAK, whole hole": "0.00 0.00 0.00 0.00 0.01 0.04 0.10 0.20 0.38 0.64 0.90 1.08 1.14 0.99 0.72 0.56 0.51 0.47 0.49 0.59 0.67 0.71 0.74 0.72 0.69 0.64 0.52 0.39 0.35 0.34 0.30 0.27 0.26 0.24 0.22 0.23 0.26 0.30 0.33 0.34 0.35"}, "peaks_in_eV_(and_Mb)": {"r²SCAN, whole hole": "533.8 (1.21), 539.0 (0.77)", "r²SCAN, half a hole": "533.9 (1.31), 540.0 (0.99)", "LAK, whole hole": "533.9 (1.14), 539.0 (0.74)"}, "edge_eV": {"r²SCAN, whole hole": 531.72, "r²SCAN, half a hole": 531.51, "LAK, whole hole": 531.67}, "mean_energy_eV": {"r²SCAN, whole hole": 538.08, "r²SCAN, half a hole": 538.23, "LAK, whole hole": 538.09}}, "change_from_the_perfect_film_eV": {"edge": {"r²SCAN, whole hole": -0.02, "r²SCAN, half a hole": -0.08, "LAK, whole hole": -0.07}, "mean energy": {"r²SCAN, whole hole": -0.29, "r²SCAN, half a hole": -0.37, "LAK, whole hole": -0.3}}, "run_times": ["r²SCAN ground state, with core levels and field gradients, in VASP, 2 runs (179 to 180 atoms): 460 to 660 s each on 16 vCPUs (AMD EPYC, Intel Xeon).", "r²SCAN single point with a core hole, and its absorption at that density, in VASP, 2 runs (179 to 180 atoms): 1,733 to 2,595 s each on 16 vCPUs (AMD EPYC, Intel Xeon).", "r²SCAN single point with half a core hole, and its absorption at that density, in VASP, 2 runs (179 to 180 atoms): 1,977 to 5,189 s each on 16 vCPUs (Intel Xeon).", "LAK single point with a core hole, and its absorption at that density, in VASP, 2 runs (179 to 180 atoms): 1,741 to 3,122 s each on 16 vCPUs (AMD EPYC).", "LAK ground state, with core levels and field gradients, in VASP, 2 runs (179 to 180 atoms): 656 to 690 s each on 16 vCPUs (AMD EPYC)."]}